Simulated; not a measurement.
{"formula": "Ir2GeSi", "space_group": "Pmn2_1", "property": "electric field gradients and quadrupole couplings", "method": {"name": "r²SCAN", "program": "dft", "known_error": "These runs use's own PAW data, which differ from the ground state's."}, "notes": ["The gradients are for atoms at rest. Vzz is the tensor's principal value of largest size. A coupling is the size of eQVzz/h, for the isotope's tabulated quadrupole moment Q (Stone, IAEA, INDC(NDS)-0833, 2021). A site's number counts its element's sites in the structure's order.", "Spin–orbit coupling is left out, which can move the gradients at and beside Ir. In our tests it moved some heavy elements' by next to nothing, and Bi's in Bi₂Se₃ by over half."], "caution": "Some of these results are doubtful; see the notes after them.", "structure": {"cell": {"a": 3.446, "b": 5.562, "c": 6.223}, "sites": [["Ir", "2a", 0, 0.242, 0], ["Ir", "2a", 0, 0.7562, 0.0875], ["Ge", "2a", 0, 0.563, 0.7224], ["Si", "2a", 0, 0.0636, 0.3681]], "relaxed_in": "r²SCAN", "starting_structure": "a calculated one from the Open Quantum Materials Database"}, "values": {"sites": {"Ir1": {"Vzz_1e21_V_per_m2": 23.5, "asymmetry": 0.37, "Vzz_axis": "along a", "isotope": "191Ir", "quadrupole_coupling_size_MHz": 464, "highest_NQR_line_MHz": 237}, "Ir2": {"Vzz_1e21_V_per_m2": 21.6, "asymmetry": 0.24, "Vzz_axis": "along a", "isotope": "191Ir", "quadrupole_coupling_size_MHz": 427, "highest_NQR_line_MHz": 215}, "Ge": {"Vzz_1e21_V_per_m2": -8.45, "asymmetry": 0.13, "isotope": "73Ge", "quadrupole_coupling_size_MHz": 40.0, "highest_NQR_line_MHz": 6.66}, "Si": {"Vzz_1e21_V_per_m2": -3.1, "asymmetry": 0.31}}}, "ground_state": {"method": "r²SCAN", "program": "dft", "energy_above_hull_meV_per_atom": 34, "magnetic_order": "none"}, "notes_on_the_results": {"notes": ["By Löwdin's projections in the DFT code, Ir1's d orbitals hold 8.11 electrons, and dxy + dx²−y² − (dxz + dyz)/2 − dz² is −0.08, with z along the axis of Vzz; Ir2's d orbitals hold 8.12 electrons, and dxy + dx²−y² − (dxz + dyz)/2 − dz² is −0.08, with z along the axis of Vzz. These counts move charge from anions to cations, so they compare only between sites with like neighbours, and to about 0.03 electron. A positive imbalance makes Vzz more positive, but uneven p orbitals, which aren't counted, often outweigh it.", "The gradient at Ir1 and Ir2 is less sure than the known error says.", "At Ge and Si, a coarser mesh of k-points may change the gradient by up to a quarter, or by 0.04 × 10²¹ V/m² where it is small.", "The remaining notes are on the crystal's structure and ground state.", "The crystal lies 34 meV per atom above another structure of this formula, one from Alexandria in space group P2_1/c."]}, "run_times": {"this_property": ["r²SCAN single point with electric field gradients (8 atoms, 3,300 k-points): 2.3 min on 4 vCPUs (Intel Xeon).", "r²SCAN single point with electric field gradients on a coarser k-mesh as a check (8 atoms, 1,456 k-points): 38 s on 4 vCPUs (Intel Xeon).", "r²SCAN single point (8 atoms, 672 k-points): 36 s on 4 vCPUs (AMD EPYC).", "Together these used 14 vCPU-minutes."]}}